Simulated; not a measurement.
{"material": "AgTa₀.₂₅Sb₀.₇₅O₃/YScO₃ on KTaO₃(001)", "family": "junctions of perovskite oxides", "design": {"substrate": "KTaO3", "face": "001", "first": "AgTa0.25Sb0.75O3", "second": "YScO3"}, "junction": "AgTa₀.₂₅Sb₀.₇₅O₃/YScO₃ on KTaO₃(001)", "structure": "perovskite", "substrate": "KTaO₃", "face": "(001)", "method": {"program": "dft", "version": "0.2.0 for most permittivities and relaxations of superlattices", "settings": "PAW at 520 eV. Each layer is relaxed in r²SCAN as a strained bulk crystal. Its band edges are those of a dielectric-dependent hybrid, which is PBE0 with its share of exact exchange set once to the inverse of the layer's electronic permittivity in r²SCAN. r²SCAN adds the shifts from a finer k-mesh and from spin–orbit coupling. The potentials at the atoms of an r²SCAN superlattice line up the two layers, whose middles are held while the interfaces relax, and the barriers are the mean of its two interfaces'."}, "check_against_measurements": {"summary": "The barrier for holes was compared with five measured junctions (Schafranek et al., 2011; Treske et al., 2015; Baniecki et al., 2017; Kim et al., 2019; Hoffmann et al., 2026), which are too few for a verdict. Two of the five are photoemission values that their authors think 0.3 and 0.4 eV too small, and two more junctions were left out since laboratories disagree. Its mean error was 0.58 eV in a value, more than the measured values' mean size of 0.34 eV, and 0.43 eV in a change between two junctions, which beats predicting no change (0.73 eV) only through one of the five. Two barriers calculated as 1.1 eV were measured as 0.16 and 0.30 eV, and one calculated as −0.54 eV as 0.15 eV. HSE06, which hadn't been chosen beforehand, did better on the same five, with 0.37 eV in a value and 0.16 eV in a change. The barrier for electrons did worse than predicting no change, with a mean error of 1.2 eV on six junctions, whose values were derived from valence offsets and gaps, or from tunnelling fits that their authors call underestimates (Kim et al., 2017 and 2019; Cho et al., 2021). Alloys and the gaps are unchecked.", "properties": {"barrier for holes": {"bar": "missed, with too few cases, an error in a change of 0.43 eV, against a bar of 0.35 and 0.73 for predicting no change, and an error in a value of 0.58 eV, against a bar of 0.17", "least_change_taken_as_resolved": "0.75 eV"}}, "failed": {"barrier for electrons": "an error in a change of 0.83 eV, against a bar of 0.13 and 0.27 for predicting no change"}}, "warnings": "An alloy is one small ordered cell, the interfaces are undoped, and the atoms don't vibrate. Whether a layer could be grown, or would relax its strain, separate or take another structure, is untested. Each bulk layer keeps a centre of inversion, so a ferroelectric is calculated unpolarised. The superlattice's free planes can polarise. In five junctions with a titanate, barring their moves in the plane changed the r²SCAN line-up by up to 0.05 eV. Relaxed in the DFT code's r²SCAN, eleven alloys' lattice constants lay from 0.1% below to 0.8% above the interpolated ones, so an alloy's strains can be out by that much. Two B cations in equal amounts are in rock-salt order, whose gap may be far from a random alloy's. The layers share an AO plane at one interface and a BO₂ plane at the other, and the barriers are the mean of the two. Those planes leave no charge even where the cations' valences differ, so any electron gas is left out.", "definitions": "The barrier for electrons is the second layer's conduction edge less the first's, and that for holes is the first's valence edge less the second's. Of the four methods, the last is the result, and the only one that the check against measurements speaks of. The substrate only sets the lattice in the plane. Strain is positive under tension, against a lattice that in an alloy is interpolated linearly between calculated ones.", "barriers_from_the_first_layer_into_the_second_eV": {"r²SCAN": {"electrons": 3.603, "holes": 0.341}, "HSE06": {"electrons": 4.024, "holes": 0.127}, "dielectric-dependent hybrid": {"electrons": 4.138, "holes": 0.429}, "that hybrid with spin–orbit coupling": {"electrons": 4.134, "holes": 0.513}}, "calculated_alignment": "straddling (type I)", "layers": [{"material": "AgTa₀.₂₅Sb₀.₇₅O₃", "is_an_ordered_model_of_an_alloy": true, "strains_along_the_cell_vectors_in_the_plane_percent": [2.06, 2.06], "principal_strains_in_the_plane_percent": [2.06, 2.06], "strain_along_the_growth_percent": -1.49, "mean_bonds_A": {"Ta–O": 2.004, "Sb–O": 2.011}, "mean_B_O_B_angles_degrees": {"in the plane": 160.8, "across the plane": 153.8}, "electronic_permittivity_r2scan": 5.39, "share_of_exact_exchange": 0.186, "orbitals_of_the_edges_r2scan": {"valence": {"O 2p": 0.409, "Ag 4d": 0.586}, "conduction": {"O 2s": 0.215, "O 2p": 0.27, "Ta 6s": 0.032, "Ta 5d": 0.006, "Sb 5s": 0.292, "Ag 5s": 0.16, "Ag 4d": 0.021}}, "gap_eV": {"r²SCAN": 0.807, "HSE06": 1.839, "dielectric-dependent hybrid": 1.964, "that hybrid with spin–orbit coupling": 1.882}, "structure_before_relaxing_A": {"symbols": ["O", "O", "O", "O", "O", "O", "O", "O", "O", "O", "O", "O", "Ta", "Sb", "Sb", "Sb", "Ag", "Ag", "Ag", "Ag"], "cell": [[5.643, 0.0, 0.0], [0.0, 5.643, 0.0], [0.0, 0.0, 7.724825]], "positions": [[1.269675, 1.551825, -0.193101], [4.091175, 1.269675, 0.193101], [1.551825, 4.373325, -0.193101], [4.373325, 4.091175, 0.193101], [0.282179, 0.0, 1.931206], [2.539321, 2.8215, 1.931206], [1.269675, 1.551825, 4.055513], [4.091175, 1.269675, 3.669312], [1.551825, 4.373325, 4.055513], [4.373325, 4.091175, 3.669312], [-0.282179, 0.0, 5.793619], [3.103679, 2.8215, 5.793619], [0.0, 0.0, 0.0], [2.8215, 2.8215, 0.0], [0.0, 0.0, 3.862413], [2.8215, 2.8215, 3.862413], [2.8215, 0.0, 1.931206], [0.0, 2.8215, 1.931206], [2.8215, 0.0, 5.793619], [0.0, 2.8215, 5.793619]]}, "structure_after_relaxing_A": {"symbols": ["O", "O", "O", "O", "O", "O", "O", "O", "O", "O", "O", "O", "Ta", "Sb", "Sb", "Sb", "Ag", "Ag", "Ag", "Ag"], "cell": [[5.643, 0.0, 0.0], [0.0, 5.643, 0.0], [-0.003305, -0.047504, 7.70343]], "positions": [[1.459665, 1.312277, 7.434974], [4.279045, 1.459039, 0.276338], [1.360649, 4.136457, 7.427092], [4.180029, 4.283219, 0.268456], [0.411155, -0.005366, 1.935969], [2.337011, 2.834403, 1.929616], [1.27041, 1.525285, 4.191303], [4.084736, 1.248576, 3.506937], [1.554958, 4.34692, 4.196493], [4.369285, 4.070211, 3.512127], [5.22854, -0.042138, 5.76746], [3.302684, 2.761093, 5.773813], [0.0, 0.0, 0.0], [2.8215, 2.8215, -0.0], [-0.001653, -0.023752, 3.851715], [2.819847, 2.797748, 3.851715], [2.826678, -0.040173, 1.920804], [-0.031642, 2.782034, 1.91201], [2.813016, -0.007331, 5.782625], [0.028336, 2.813462, 5.79142]]}}, {"material": "YScO₃", "is_an_ordered_model_of_an_alloy": false, "strains_along_the_cell_vectors_in_the_plane_percent": [1.24, 1.24], "principal_strains_in_the_plane_percent": [1.24, 1.24], "strain_along_the_growth_percent": -0.86, "mean_bonds_A": {"Sc–O": 2.11}, "mean_B_O_B_angles_degrees": {"in the plane": 141.9, "across the plane": 135.8}, "electronic_permittivity_r2scan": 4.36, "share_of_exact_exchange": 0.229, "orbitals_of_the_edges_r2scan": {"valence": {"O 2p": 0.988, "Y 4d": 0.007}, "conduction": {"O 2p": 0.058, "Sc 3d": 0.815, "Y 4d": 0.127}}, "gap_eV": {"r²SCAN": 4.75, "HSE06": 5.99, "dielectric-dependent hybrid": 6.531, "that hybrid with spin–orbit coupling": 6.529}, "structure_before_relaxing_A": {"symbols": ["O", "O", "O", "O", "O", "O", "O", "O", "O", "O", "O", "O", "Sc", "Sc", "Sc", "Sc", "Y", "Y", "Y", "Y"], "cell": [[5.643, 0.0, 0.0], [0.0, 5.643, 0.0], [0.0, 0.0, 7.825024]], "positions": [[1.269675, 1.551825, -0.195621], [4.091175, 1.269675, 0.195621], [1.551825, 4.373325, -0.195621], [4.373325, 4.091175, 0.195621], [0.282156, 0.0, 1.956256], [2.539344, 2.8215, 1.956256], [1.269675, 1.551825, 4.108133], [4.091175, 1.269675, 3.716891], [1.551825, 4.373325, 4.108133], [4.373325, 4.091175, 3.716891], [-0.282156, 0.0, 5.868768], [3.103656, 2.8215, 5.868768], [0.0, 0.0, 0.0], [2.8215, 2.8215, 0.0], [0.0, 0.0, 3.912512], [2.8215, 2.8215, 3.912512], [2.8215, 0.0, 1.956256], [0.0, 2.8215, 1.956256], [2.8215, 0.0, 5.868768], [0.0, 2.8215, 5.868768]]}, "structure_after_relaxing_A": {"symbols": ["O", "O", "O", "O", "O", "O", "O", "O", "O", "O", "O", "O", "Sc", "Sc", "Sc", "Sc", "Y", "Y", "Y", "Y"], "cell": [[5.643, 0.0, 0.0], [0.0, 5.643, 0.0], [0.0, 0.0, 7.814921]], "positions": [[1.086012, 1.742272, 7.306112], [3.907512, 1.079228, 0.508809], [1.735488, 4.563772, 7.306112], [4.556988, 3.900728, 0.508809], [0.724541, 0.324503, 1.95373], [2.096959, 3.146003, 1.95373], [1.086012, 1.742272, 4.41627], [3.907512, 1.079228, 3.398651], [1.735488, 4.563772, 4.41627], [4.556988, 3.900728, 3.398651], [4.918459, -0.324503, 5.861191], [3.546041, 2.496997, 5.861191], [-0.0, 0.0, -0.0], [2.8215, 2.8215, -0.0], [0.0, 0.0, 3.907461], [2.8215, 2.8215, 3.907461], [2.890816, -0.313159, 1.95373], [-0.069316, 2.508341, 1.95373], [2.752184, 0.313159, 5.861191], [0.069316, 3.134659, 5.861191]]}}], "superlattice": {"thicknesses_A": {"AgTa₀.₂₅Sb₀.₇₅O₃": 21.2, "YScO₃": 25.4}, "atoms_held": [1, 3, 6, 8, 11, 14, 17, 20, 23, 26, 29, 31, 34, 36, 39, 42, 45, 48, 51, 53, 56, 59, 63, 66, 70, 73, 76, 79, 82, 85, 89, 92, 95, 98, 102, 105, 108, 111, 115, 118], "structure_before_relaxing_A": {"symbols": ["O", "O", "O", "O", "O", "O", "O", "O", "O", "O", "O", "O", "O", "O", "O", "O", "O", "O", "O", "O", "O", "O", "O", "O", "O", "O", "O", "O", "O", "O", "O", "O", "O", "Ta", "Ta", "Ta", "Sb", "Sb", "Sb", "Sb", "Sb", "Sb", "Sb", "Sb", "Ag", "Ag", "Ag", "Ag", "Ag", "Ag", "Ag", "Ag", "Ag", "Ag", "Ag", "O", "O", "O", "O", "O", "O", "O", "O", "O", "O", "O", "O", "O", "O", "O", "O", "O", "O", "O", "O", "O", "O", "O", "O", "O", "O", "O", "O", "O", "O", "O", "O", "O", "O", "O", "O", "O", "O", "O", "Sc", "Sc", "Sc", "Sc", "Sc", "Sc", "Sc", "Sc", "Sc", "Sc", "Sc", "Sc", "Sc", "Y", "Y", "Y", "Y", "Y", "Y", "Y", "Y", "Y", "Y", "Y", "Y", "Y"], "cell": [[5.643, 0.0, 0.0], [0.0, 5.643, 0.0], [-0.009089, -0.130636, 46.582926]], "positions": [[1.453882, 1.229145, 46.31447], [1.459665, 1.312277, 7.434974], [1.45636, 1.264773, 15.138404], [4.27574, 1.411535, 7.979768], [4.272435, 1.364031, 15.683198], [1.354866, 4.053325, 46.306588], [1.360649, 4.136457, 7.427092], [1.357344, 4.088953, 15.130522], [4.176724, 4.235715, 7.971886], [4.173419, 4.188211, 15.675316], [0.411155, -0.005366, 1.935969], [0.40785, 5.59013, 9.639399], [0.404545, 5.542626, 17.342829], [2.337011, 2.834403, 1.929616], [2.333706, 2.786899, 9.633046], [2.330401, 2.739395, 17.336476], [1.27041, 1.525285, 4.191303], [1.267105, 1.477781, 11.894733], [1.2638, 1.430277, 19.598163], [4.084736, 1.248576, 3.506937], [4.081431, 1.201072, 11.210367], [4.078126, 1.153568, 18.913797], [1.554958, 4.34692, 4.196493], [1.551653, 4.299416, 11.899923], [1.548348, 4.251912, 19.603353], [4.369285, 4.070211, 3.512127], [4.36598, 4.022707, 11.215557], [4.362675, 3.975203, 18.918987], [5.22854, 5.600862, 5.76746], [5.225235, 5.553358, 13.47089], [3.302684, 2.761093, 5.773813], [3.299379, 2.713589, 13.477243], [3.296074, 2.666085, 21.180673], [0.0, -0.0, 0.0], [5.639695, 5.595496, 7.70343], [5.63639, 5.547992, 15.40686], [2.818195, 2.773996, 7.70343], [2.81489, 2.726492, 15.40686], [5.641347, 5.619248, 3.851715], [5.638042, 5.571744, 11.555145], [5.634737, 5.52424, 19.258575], [2.819847, 2.797748, 3.851715], [2.816542, 2.750244, 11.555145], [2.813237, 2.70274, 19.258575], [2.826678, 5.602827, 1.920804], [2.823373, 5.555323, 9.624234], [2.820068, 5.507819, 17.327664], [5.611358, 2.782034, 1.91201], [5.608053, 2.73453, 9.61544], [5.604748, 2.687026, 17.31887], [2.813016, -0.007331, 5.782625], [2.809711, 5.588165, 13.486055], [0.028336, 2.813462, 5.79142], [0.025031, 2.765958, 13.49485], [0.021726, 2.718454, 21.19828], [1.076923, 1.611636, 22.629354], [1.076923, 1.611636, 30.444275], [1.076923, 1.611636, 38.259196], [3.898423, 0.948592, 23.646972], [3.898423, 0.948592, 31.461893], [3.898423, 0.948592, 39.276814], [3.907512, 1.079228, 0.508809], [1.726399, 4.433136, 22.629354], [1.726399, 4.433136, 30.444275], [1.726399, 4.433136, 38.259196], [4.547899, 3.770092, 23.646972], [4.547899, 3.770092, 31.461893], [4.547899, 3.770092, 39.276814], [4.556988, 3.900728, 0.508809], [0.715452, 0.193867, 25.091893], [0.715452, 0.193867, 32.906814], [0.715452, 0.193867, 40.721735], [2.08787, 3.015367, 25.091893], [2.08787, 3.015367, 32.906814], [2.08787, 3.015367, 40.721735], [1.076923, 1.611636, 27.554433], [1.076923, 1.611636, 35.369354], [1.076923, 1.611636, 43.184275], [3.898423, 0.948592, 26.536814], [3.898423, 0.948592, 34.351735], [3.898423, 0.948592, 42.166656], [1.726399, 4.433136, 27.554433], [1.726399, 4.433136, 35.369354], [1.726399, 4.433136, 43.184275], [4.547899, 3.770092, 26.536814], [4.547899, 3.770092, 34.351735], [4.547899, 3.770092, 42.166656], [4.90937, 5.187861, 21.184433], [4.90937, 5.187861, 28.999354], [4.90937, 5.187861, 36.814275], [4.90937, 5.187861, 44.629196], [3.536952, 2.366361, 28.999354], [3.536952, 2.366361, 36.814275], [3.536952, 2.366361, 44.629196], [5.633911, 5.512364, 23.138163], [5.633911, 5.512364, 30.953084], [5.633911, 5.512364, 38.768005], [2.812411, 2.690864, 23.138163], [2.812411, 2.690864, 30.953084], [2.812411, 2.690864, 38.768005], [2.8215, 2.8215, -0.0], [5.633911, 5.512364, 27.045624], [5.633911, 5.512364, 34.860545], [5.633911, 5.512364, 42.675466], [2.812411, 2.690864, 27.045624], [2.812411, 2.690864, 34.860545], [2.812411, 2.690864, 42.675466], [2.881727, 5.199205, 25.091893], [2.881727, 5.199205, 32.906814], [2.881727, 5.199205, 40.721735], [5.564595, 2.377705, 25.091893], [5.564595, 2.377705, 32.906814], [5.564595, 2.377705, 40.721735], [2.743095, 0.182523, 21.184433], [2.743095, 0.182523, 28.999354], [2.743095, 0.182523, 36.814275], [2.743095, 0.182523, 44.629196], [0.060227, 3.004023, 28.999354], [0.060227, 3.004023, 36.814275], [0.060227, 3.004023, 44.629196]]}, "structure_after_relaxing_A": {"symbols": ["O", "O", "O", "O", "O", "O", "O", "O", "O", "O", "O", "O", "O", "O", "O", "O", "O", "O", "O", "O", "O", "O", "O", "O", "O", "O", "O", "O", "O", "O", "O", "O", "O", "Ta", "Ta", "Ta", "Sb", "Sb", "Sb", "Sb", "Sb", "Sb", "Sb", "Sb", "Ag", "Ag", "Ag", "Ag", "Ag", "Ag", "Ag", "Ag", "Ag", "Ag", "Ag", "O", "O", "O", "O", "O", "O", "O", "O", "O", "O", "O", "O", "O", "O", "O", "O", "O", "O", "O", "O", "O", "O", "O", "O", "O", "O", "O", "O", "O", "O", "O", "O", "O", "O", "O", "O", "O", "O", "O", "Sc", "Sc", "Sc", "Sc", "Sc", "Sc", "Sc", "Sc", "Sc", "Sc", "Sc", "Sc", "Sc", "Y", "Y", "Y", "Y", "Y", "Y", "Y", "Y", "Y", "Y", "Y", "Y", "Y"], "cell": [[5.643, 0.0, 0.0], [0.0, 5.643, 0.0], [-0.009089, -0.130636, 46.582926]], "positions": [[1.114351, 1.316979, 46.00379], [1.459665, 1.312277, 7.434974], [1.457297, 1.260026, 15.132562], [4.27574, 1.411535, 7.979768], [4.270964, 1.363405, 15.682749], [1.569814, 4.26326, 45.981593], [1.360649, 4.136457, 7.427092], [1.351258, 4.080331, 15.139212], [4.176724, 4.235715, 7.971886], [4.166655, 4.188203, 15.668511], [0.427806, -0.018019, 1.914056], [0.40785, 5.59013, 9.639399], [0.411559, 5.558022, 17.344151], [2.374812, 2.779854, 1.980715], [2.333706, 2.786899, 9.633046], [2.321008, 2.718635, 17.335957], [1.552175, 1.225989, 4.217831], [1.267105, 1.477781, 11.894733], [1.326082, 1.348737, 19.678787], [4.395184, 1.517877, 3.518783], [4.081431, 1.201072, 11.210367], [3.987224, 1.018353, 18.97815], [1.26776, 4.07177, 4.217207], [1.551653, 4.299416, 11.899923], [1.684081, 4.337645, 19.65552], [4.094352, 4.350131, 3.517184], [4.36598, 4.022707, 11.215557], [4.451625, 3.8828, 18.810014], [5.225699, 5.63033, 5.782695], [5.225235, 5.553358, 13.47089], [3.304554, 2.816269, 5.77469], [3.299379, 2.713589, 13.477243], [3.324263, 2.541648, 21.091567], [-0.053907, -0.055378, 0.010073], [5.639695, 5.595496, 7.70343], [5.634129, 5.537171, 15.402554], [2.818195, 2.773996, 7.70343], [2.815057, 2.720604, 15.397558], [5.646795, 5.602282, 3.8624], [5.638042, 5.571744, 11.555145], [5.629766, 5.487709, 19.259149], [2.815539, 2.780379, 3.855547], [2.816542, 2.750244, 11.555145], [2.860751, 2.729142, 19.229892], [2.815618, 5.590082, 1.951392], [2.823373, 5.555323, 9.624234], [2.810751, 5.503528, 17.286227], [5.668426, 2.736163, 1.929453], [5.608053, 2.73453, 9.61544], [5.627419, 2.623975, 17.278668], [2.815491, -0.087673, 5.783977], [2.809711, 5.588165, 13.486055], [0.030761, 2.729617, 5.789801], [0.025031, 2.765958, 13.49485], [0.006313, 2.814898, 21.376829], [1.264386, 1.501524, 22.690729], [1.076923, 1.611636, 30.444275], [1.072034, 1.61355, 38.265603], [3.988323, 0.997201, 23.500053], [3.898423, 0.948592, 31.461893], [3.903742, 0.950096, 39.282622], [3.939042, 0.903127, 0.1403], [1.943234, 4.576186, 22.824891], [1.726399, 4.433136, 30.444275], [1.726116, 4.431268, 38.261525], [4.528299, 3.85963, 23.783222], [4.547899, 3.770092, 31.461893], [4.539362, 3.777179, 39.298946], [4.683916, 3.813272, 0.134279], [0.725594, 0.188773, 25.103959], [0.715452, 0.193867, 32.906814], [0.723568, 0.181622, 40.706017], [2.101085, 3.01757, 25.106844], [2.08787, 3.015367, 32.906814], [2.094839, 2.997851, 40.712306], [1.118916, 1.59238, 27.567892], [1.076923, 1.611636, 35.369354], [1.088571, 1.579107, 43.167338], [3.95168, 0.977336, 26.461461], [3.898423, 0.948592, 34.351735], [3.913563, 0.910518, 42.173431], [1.738192, 4.421349, 27.577661], [1.726399, 4.433136, 35.369354], [1.776066, 4.433618, 43.12069], [4.60929, 3.737214, 26.615791], [4.547899, 3.770092, 34.351735], [4.596789, 3.715476, 42.217826], [5.059399, 5.320436, 21.103614], [4.910994, 5.201936, 29.004137], [4.90937, 5.187861, 36.814275], [4.996962, 5.199102, 44.621378], [3.546812, 2.355969, 29.005277], [3.536952, 2.366361, 36.814275], [3.474731, 2.355318, 44.606806], [5.733816, 5.455315, 23.16611], [5.633911, 5.512364, 30.953084], [5.630951, 5.509995, 38.756719], [2.808812, 2.746893, 23.17662], [2.812411, 2.690864, 30.953084], [2.814319, 2.687717, 38.761677], [2.877875, 2.823836, 0.026667], [5.655524, 5.508325, 27.049184], [5.633911, 5.512364, 34.860545], [5.672356, 5.480594, 42.636428], [2.836649, 2.702614, 27.052712], [2.812411, 2.690864, 34.860545], [2.810823, 2.662385, 42.658971], [2.916842, 5.232723, 25.012674], [2.881727, 5.199205, 32.906814], [2.882674, 5.184159, 40.718739], [5.568393, 2.36995, 25.1114], [5.564595, 2.377705, 32.906814], [5.571106, 2.360806, 40.711735], [2.791124, 0.25627, 21.33952], [2.735608, 0.1846, 29.009369], [2.743095, 0.182523, 36.814275], [2.741777, 0.156389, 44.619083], [0.065348, 3.008225, 28.973957], [0.060227, 3.004023, 36.814275], [0.023642, 2.942839, 44.611817]]}}, "run_times": ["r²SCAN relaxation of a strained layer in the DFT code, 4 runs (20 atoms): 49 to 103 s each on 16 vCPUs (AMD EPYC, Intel Xeon).", "r²SCAN bands and permittivity of a strained layer in the DFT code, 2 runs (20 atoms): 93 to 402 s each on 16 vCPUs (Intel Xeon).", "r²SCAN, HSE06, dielectric-dependent hybrid and spin–orbit levels of a strained layer in the DFT code, 2 runs (20 atoms): 105 to 233 s each on 16 vCPUs (AMD EPYC, Intel Xeon).", "r²SCAN relaxation of the superlattice (120 atoms): 285 s on 16 vCPUs (Intel Xeon)."]}